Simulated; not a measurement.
{"formula": "Nb2InC", "space_group": "P6_3/mmc", "property": "shifts of the vibrations at Γ with pressure", "method": {"name": "harmonic modes at Γ, from force constants by perturbation theory in r²SCAN, in cells with 2% less and more volume, with the shape and atoms relaxed", "program": "The DFT code, with our own scripts for the modes and their slopes", "known_error": "In our only test on a metal, Sb, the slope was nearly twice the measured one, while in 14 insulators without moments, half of 62 measured slopes, all under 10 cm⁻¹ per GPa, were met within 0.4."}, "notes": ["A Grüneisen parameter is −d ln ν/d ln V, and a slope is that times the frequency over the bulk modulus, both at zero pressure and 0 K.", "In our tests, two codes' Grüneisen parameters differed by up to 0.15 for lines above 170 cm⁻¹, and mostly by up to 0.4 for those from 90 to 150, and none under 90 was compared. For a line near 90 cm⁻¹ that pressure softens fast, they were −5.9 and −4.4.", "In our tests on 20 non-magnetic metals in r²SCAN, 1.5 times the k-points along each axis changed the highest line's Grüneisen parameter by 3% or less in 18, and by 10 and 14% in the other two.", "The k-points can move a metal's low modes far: in our tests a denser mesh raised one by half in one metal, and made a large imaginary one real in another."], "caution": "Some of these results are doubtful; see the notes after them.", "structure": {"cell": {"a": 3.179, "c": 14.454}, "sites": [["Nb", "4f", "1/3", "2/3", 0.5826], ["In", "2c", "1/3", "2/3", 0.25], ["C", "2a", 0, 0, 0]], "relaxed_in": "r²SCAN", "starting_structure": "a calculated one from the Materials Project"}, "values": {"highest_mode_slope_cm-1_per_GPa": 4.0, "highest_mode_gruneisen_parameter": 1.08, "least_gruneisen_parameter_of_modes_from_50_cm-1": 1.08, "modes": [{"frequency_cm-1": 67, "symmetry": "E2g", "allowed_in": "Raman", "gruneisen_parameter": 2.2, "slope_cm-1_per_GPa": 0.9, "kinetic_energy_and_motion": "In 99%"}, {"frequency_cm-1": 72, "symmetry": "E2u", "allowed_in": "neither Raman nor infrared", "gruneisen_parameter": 1.9, "slope_cm-1_per_GPa": 0.8, "kinetic_energy_and_motion": "Nb 94%"}, {"frequency_cm-1": 87, "symmetry": "E1u", "allowed_in": "infrared", "gruneisen_parameter": 2.3, "slope_cm-1_per_GPa": 1.2, "kinetic_energy_and_motion": "In 63%, Nb 35%"}, {"frequency_cm-1": 119, "symmetry": "B2u", "allowed_in": "neither Raman nor infrared", "gruneisen_parameter": 2.6, "slope_cm-1_per_GPa": 1.8, "kinetic_energy_and_motion": "Nb 94%"}, {"frequency_cm-1": 136, "symmetry": "B1g", "allowed_in": "neither Raman nor infrared", "gruneisen_parameter": 1.9, "slope_cm-1_per_GPa": 1.5, "kinetic_energy_and_motion": "In 91%"}, {"frequency_cm-1": 167, "symmetry": "E2g", "allowed_in": "Raman", "gruneisen_parameter": 1.3, "slope_cm-1_per_GPa": 1.3, "kinetic_energy_and_motion": "Nb 99%"}, {"frequency_cm-1": 175, "symmetry": "E1g", "allowed_in": "Raman", "gruneisen_parameter": 1.3, "slope_cm-1_per_GPa": 1.4, "kinetic_energy_and_motion": "Nb 100%"}, {"frequency_cm-1": 192, "symmetry": "A2u", "allowed_in": "infrared", "gruneisen_parameter": 2.43, "slope_cm-1_per_GPa": 2.8, "kinetic_energy_and_motion": "In 63%, Nb 35%"}, {"frequency_cm-1": 265, "symmetry": "A1g", "allowed_in": "Raman", "gruneisen_parameter": 1.81, "slope_cm-1_per_GPa": 2.9, "kinetic_energy_and_motion": "Nb 100%"}, {"frequency_cm-1": 268, "symmetry": "B1g", "allowed_in": "neither Raman nor infrared", "gruneisen_parameter": 2.29, "slope_cm-1_per_GPa": 3.6, "kinetic_energy_and_motion": "Nb 91%"}, {"frequency_cm-1": 577, "symmetry": "B2u", "allowed_in": "neither Raman nor infrared", "gruneisen_parameter": 1.25, "slope_cm-1_per_GPa": 4.3, "kinetic_energy_and_motion": "C 94%; stretches Nb–C"}, {"frequency_cm-1": 577, "symmetry": "A2u", "allowed_in": "infrared", "gruneisen_parameter": 1.22, "slope_cm-1_per_GPa": 4.2, "kinetic_energy_and_motion": "C 94%; stretches Nb–C"}, {"frequency_cm-1": 623, "symmetry": "E1u", "allowed_in": "infrared", "gruneisen_parameter": 1.09, "slope_cm-1_per_GPa": 4.0, "kinetic_energy_and_motion": "C 94%; stretches Nb–C"}, {"frequency_cm-1": 624, "symmetry": "E2u", "allowed_in": "neither Raman nor infrared", "gruneisen_parameter": 1.08, "slope_cm-1_per_GPa": 4.0, "kinetic_energy_and_motion": "C 94%; stretches Nb–C"}], "bulk_modulus_GPa": 169, "percent_change_of_axes_for_1_percent_of_volume": {"a": 0.35, "c": 0.29}}, "ground_state": {"method": "r²SCAN", "program": "dft", "energy_above_hull_meV_per_atom": 0, "magnetic_order": "none"}, "notes_on_the_results": {"notes": ["If it's really a metal, free electrons largely hide the infrared lines.", "A separate calculation of its harmonic spectrum, by frozen waves, found no imaginary mode at its own wavevectors."]}, "run_times": {"this_property": ["r²SCAN relaxation in a fixed cell, 5 runs (8 atoms, 1,024 k-points): from 9 s (2 steps) to 12 s (3 steps) on 16 vCPUs (AMD EPYC), summing to 50 s.", "r²SCAN DFPT Γ-point phonons with their ground state, 3 runs (8 atoms, 1,024 k-points): 3.1 to 3.8 min each on 16 vCPUs (AMD EPYC), summing to 10 min.", "Together these used 3.0 vCPU-hours."]}}